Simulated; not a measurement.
{"formula": "AgCrP2Se6", "space_group": "C2", "property": "refractive index and optical absorption", "method": {"name": "r²SCAN+rVV10 by independent particles, moved to HSE06's gap, without excitons, local fields, phonons or spin–orbit coupling", "program": "dft", "known_error": "We have no test on magnets, and in our tests on 54 other crystals with direct gaps over 1.2 eV, it missed the refractive index measured below the gap by 3% on average."}, "notes": ["In a magnet one shift for all transitions is crude, and those within an ion's own shell, which colour many such crystals, are missing. Local fields would lower the index and the absorption most for light polarised perpendicular to its layers. In our tests on four layered semiconductors, that index less the one within the layers was 0.2 to 0.6 too high, so a large birefringence may be half the real one, and a small one many times too small or of the wrong sign.", "HSE06 can open a false gap in a magnetic chalcogenide, pnictide or intermetallic compound of V, Cr, Fe, Co or Ni that is really a metal, or make a real gap far too wide: in one of our tests three times the measured one.", "The onsets share the error of HSE06's gap. In our tests on 44 magnetic insulators of 3d metals, HSE06 missed the measured gap, mostly an edge of absorption, by 0.7 eV on average, and was usually too wide.", "Coordinates of k are in the reciprocal axes of the conventional cell.", "The remaining notes are on the crystal's structure and ground state.", "Without a U, the gap in r²SCAN+rVV10 of a compound with moments on an open d shell can be several times too narrow.", "r²SCAN+rVV10 can choose the wrong magnetic order, or give one to a crystal that really has none."], "caution": "The crystal's structure or ground state is in some doubt; see the notes after the results.", "values": {"refractive_index_at_long_wavelengths": 3.0, "electronic_permittivity": 9.01, "refractive_index_at_589_nm": 3.47, "refractive_index_at_589_nm_by_polarisation": {"perpendicular to the ab plane": 2.86, "along a": 3.72, "along b": 3.78}, "birefringence_at_long_wavelengths": 0.6, "birefringence_at_589_nm": 0.929, "abbe_number": null, "onset_of_direct_absorption_at_1_per_μm_eV": 1.62, "onset_above_band_gap_eV": 0.25, "onset_of_direct_absorption_at_10_per_μm_eV": 1.85, "direct_absorption_at_589_nm_per_μm": 15, "efficiency_of_an_ideal_solar_cell_0.5_μm_thick_by_direct_absorption_percent": 24.6}, "structure": {"cell": {"a": 6.32, "b": 10.955, "c": 7.023, "beta": 106.64}, "sites": [["Ag", "2a", 0, 0, 0], ["Cr", "2a", 0, 0.6656, 0], ["P", "4c", 0.0521, 0.3329, 0.1639], ["Se", "4c", 0.2192, 0.5093, 0.2534], ["Se", "4c", 0.2257, 0.6744, 0.7499], ["Se", "4c", 0.2442, 0.8143, 0.2503]], "relaxed_in": "r²SCAN+rVV10", "starting_structure": "a calculated one from the Materials Project"}, "ground_state": {"method": "r²SCAN+rVV10", "program": "dft", "energy_above_hull_meV_per_atom": 0, "magnetic_order": "ferromagnetic", "kind_of_order_is_decided_in_this_method": false}, "notes_on_the_results": {"notes": ["Every transition is moved up by 0.61 eV, which makes the least direct gap 1.57 eV, as in HSE06. The band gap in HSE06 is 1.38 eV, and without phonons nothing is absorbed between the two.", "The transition across r²SCAN+rVV10's least direct gap, at a point near k = (0.31, 1, −0.3), is weak: its Kane energy 2|p|²/m is 0.36 eV, as a mean over polarisations. The first transition at that point whose mean Kane energy is 1 eV or more lies 1.16 eV higher.", "Some polarisation reaches 1 per μm at 1.59 eV, and at 1.72 eV all of them do, a spread of 0.13 eV. The first polarisation lies at 36° from a and the last at 23° from c, 86° apart.", "Up to 9 eV, the mean ε₂, smoothed, has peaks of 9.3 at 3.9 eV and 9.8 at 5.4 eV.", "Light of 589 nm lies above the direct gap, so the index there is the real part of a complex one, which we haven't tested and which can change fast with the wavelength. The mean index doesn't rise from 656 nm to 486, where it is 3.56 and 3.26, so it has no Abbe number.", "Sunlight (AM1.5G) offers 33.8 mA/cm² above the band gap of 1.38 eV, of which a film 500 nm thick on a mirror, with no reflection at its front, absorbs 25.0 by direct transitions. With only the radiative loss of a perfect absorber with that gap, a film's efficiency would be 24.6%.", "The remaining notes are on the crystal's structure and ground state.", "The magnetic order is undecided, since the lowest states are too close to rank with confidence.", "The gap depends on the order: in r²SCAN+rVV10 and on the same k-points, another state, with opposed spins and no net moment, has a gap that is 0.11 eV wider."]}, "run_times": {"this_property": ["HSE06 single point with band energies (10 atoms, 30 k-points, bands at 6 k-points, spin-polarised): 63 s on 16 vCPUs (AMD EPYC).", "r²SCAN+rVV10 single point with independent-particle optics, 2 runs (10 atoms, 192 k-points, spin-polarised): 67 s (1 k-point for the optics, 21 empty bands) and 21 min (49 empty bands) on 16 vCPUs (AMD EPYC).", "Together these used 6.1 vCPU-hours."]}}